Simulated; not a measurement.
{"formula": "PbBi4Te7", "space_group": "P-3m1", "property": "phonon spectrum", "method": {"name": "harmonic phonons by finite displacements in r²SCAN+rVV10", "program": "The DFT code for the forces and phonopy 4.13 for the interpolation, with our own scripts for the force constants and sums", "known_error": "In our tests of r²SCAN on insulators without moments, the highest optical frequency at Γ, without any longitudinal shift, was typically 1.3% from the measured one (91 crystals) and the entropy at 298 K 1.2% (62), with nine in ten within about 6 and 4%, but one soft polar mode was 30% too low."}, "notes": ["The force constants are from frozen waves at 4 distinct wavevectors, on a superlattice that is at least 8 Å across. One 10.5 Å across wasn't run, since it might have passed our limits on one calculation's memory, time or number of runs.", "The LO–TO splitting is from Born charges and ε∞ found by perturbation theory with r²SCAN.", "The sums over the modes are given whether or not the crystal survives to each temperature, and leave out anharmonicity and thermal expansion.", "An instability between the calculated wavevectors could be missed, as could a weak one to a uniform strain.", "The Debye temperature is that of a Debye spectrum with the same mean frequency, and can lie far from the usual one, which rests on the sound waves.", "The dispersion's lines are in the reciprocal axes of the conventional cell, and run from Γ up to the wave that doubles the primitive cell. A point with * is interpolated, which is least sure for the lowest branches, and can make a real mode imaginary. At ζ = 0 the longitudinal modes have their shift for that direction. On a superlattice under 10 Å across, a low mode with * can be off by half or more, as one was in our test of HfVGe.", "The vibrations are calculated without spin–orbit coupling, which can shift them with such heavy atoms.", "The remaining notes are on the crystal's structure and ground state.", "The ground state's two gaps alone don't show whether spin–orbit coupling has inverted the bands.", "Without spin–orbit coupling, the gap in r²SCAN+rVV10 of a compound of Pb, Bi or Po can be far wider than the real one, as it is in PbTe and Bi₂Te₃.", "With spin–orbit coupling a gap in r²SCAN+rVV10 is usually too narrow, unless the bands are inverted, so it needn't be nearer the real one than the gap without."], "caution": "Some of these results are doubtful; see the notes after them.", "structure": {"cell": {"a": 4.423, "c": 24.685}, "sites": [["Pb", "1a", 0, 0, 0], ["Bi", "2d", "1/3", "2/3", 0.1616], ["Bi", "2d", "1/3", "2/3", 0.4179], ["Te", "1b", 0, 0, 0.5], ["Te", "2c", 0, 0, 0.2299], ["Te", "2d", "1/3", "2/3", 0.651], ["Te", "2d", "1/3", "2/3", 0.9207]], "relaxed_in": "r²SCAN+rVV10", "starting_structure": "a calculated one from the Materials Project"}, "values": {"has_imaginary_modes": false, "highest_frequency_cm-1": 145, "optical_frequencies_at_gamma_cm-1": [14, 14, 21, 27, 27, 38, 38, 41, 48, 48, 58, 60, 60, 73, 73, 76, 89, 89, 103, 103, 104, 104, 106, 108, 108, 109, 109, 115, 119, 137, 142, 144, 145], "frequencies_at_zone_boundary_cm-1": {"A": [10, 10, 11, 11, 13, 15, 27, 27, 37, 37, 42, 48, 48, 58, 64, 64, 69, 69, 76, 89, 89, 103, 103, 105, 105, 107, 107, 109, 109, 115, 116, 126, 142, 142, 144, 144], "M": [29, 33, 34, 38, 43, 44, 49, 51, 52, 53, 55, 57, 64, 71, 73, 75, 77, 81, 83, 86, 90, 97, 97, 99, 100, 103, 103, 104, 106, 108, 110, 111, 119, 126, 127, 130], "L": [30, 34, 34, 37, 44, 44, 49, 50, 52, 53, 56, 57, 63, 71, 74, 75, 76, 81, 83, 88, 90, 97, 97, 99, 100, 103, 103, 104, 104, 109, 109, 111, 118, 126, 126, 130]}, "dispersion_cm-1": {"(ζ, 0, 0)": {"ζ = 0": [0, 0, 0, 14, 14, 21, 27, 27, 38, 38, 41, 48, 48, 58, 60, 73, 73, 76, 89, 89, 101, 103, 105, 105, 106, 107, 108, 109, 109, 115, 119, 126, 137, 142, 144, 145], "ζ = 1/4*": [33, 34, 37, 38, 40, 41, 42, 45, 45, 50, 53, 55, 62, 65, 70, 80, 83, 87, 91, 94, 95, 97, 97, 98, 99, 101, 103, 107, 112, 115, 118, 119, 127, 128, 131, 133], "ζ = 1/2": [29, 33, 34, 38, 43, 44, 49, 51, 52, 53, 55, 57, 64, 71, 73, 75, 77, 81, 83, 86, 90, 97, 97, 99, 100, 103, 103, 104, 106, 108, 110, 111, 119, 126, 127, 130]}, "(ζ, ζ, 0)": {"ζ = 0": [0, 0, 0, 14, 14, 21, 27, 27, 38, 38, 41, 48, 48, 58, 60, 73, 73, 76, 89, 89, 101, 103, 105, 105, 106, 107, 108, 109, 109, 115, 119, 126, 137, 142, 144, 145], "ζ = 1/3*": [41, 42, 42, 43, 43, 50, 50, 51, 51, 54, 54, 63, 75, 75, 78, 88, 88, 90, 90, 90, 92, 93, 94, 94, 98, 98, 98, 102, 102, 104, 106, 106, 115, 115, 115, 115], "ζ = 1/2": [29, 33, 34, 38, 43, 44, 49, 51, 52, 53, 55, 57, 64, 71, 73, 75, 77, 81, 83, 86, 90, 97, 97, 99, 100, 103, 103, 104, 106, 108, 110, 111, 119, 126, 127, 130]}, "(0, 0, ζ)": {"ζ = 0": [0, 0, 0, 14, 14, 21, 27, 27, 38, 38, 41, 48, 48, 58, 60, 60, 73, 73, 76, 89, 89, 103, 103, 105, 105, 108, 108, 109, 109, 115, 116, 126, 142, 142, 144, 145], "ζ = 1/4*": [6, 6, 7, 13, 13, 19, 27, 27, 38, 38, 42, 48, 48, 58, 62, 62, 71, 71, 76, 89, 89, 103, 103, 105, 105, 107, 107, 109, 109, 115, 116, 126, 142, 142, 144, 145], "ζ = 1/2": [10, 10, 11, 11, 13, 15, 27, 27, 37, 37, 42, 48, 48, 58, 64, 64, 69, 69, 76, 89, 89, 103, 103, 105, 105, 107, 107, 109, 109, 115, 116, 126, 142, 142, 144, 144]}}, "density_of_states": {"bin_width_cm-1": 10, "percent_of_modes": [0, 0, 1, 9, 14, 10, 4, 5, 9, 16, 14, 8, 7, 2, 0]}, "mean_frequency_cm-1": 81, "mean_frequency_by_element_cm-1": {"Pb": 59, "Bi": 68, "Te": 91}, "debye_temperature_of_the_mean_frequency_K": 155, "widest_gap_cm-1": 0, "zero_point_energy_meV_per_atom": 15.0, "vibrational_free_energy_meV_per_atom": {"50 K": 13, "100 K": 3, "200 K": -32, "298 K": -79, "600 K": -268, "1000 K": -579}, "vibrational_entropy_J_per_K_mol_atoms": {"50 K": 11.3, "100 K": 24.9, "200 K": 41.0, "298 K": 50.8, "600 K": 68.1, "1000 K": 80.8}, "isochoric_heat_capacity_J_per_K_mol_atoms": {"50 K": 16.1, "100 K": 22.1, "200 K": 24.2, "298 K": 24.6, "600 K": 24.9, "1000 K": 24.9}, "isochoric_specific_heat_at_298_K_J_per_g_K": 0.152, "mean_on_site_force_constant_N_per_m": {"Pb": 47, "Bi": 71, "Te": 67}, "rms_displacement_along_one_axis_at_298_K_Å": {"Pb": 0.12, "Bi": 0.118, "Te": 0.106}, "rms_displacement_along_one_axis_at_0_K_Å": {"Pb": 0.039, "Bi": 0.038, "Te": 0.041}, "rms_displacement_by_axis_at_298_K_Å": {"Pb": {"c": 0.128, "perpendicular to c": 0.115}, "Bi": {"c": 0.13, "perpendicular to c": 0.112}, "Te": {"c": 0.113, "perpendicular to c": 0.103}}}, "measured": ["Measured: standard entropy 655 J/(mol K) (298 K)."], "ground_state": {"method": "r²SCAN+rVV10", "program": "dft", "energy_above_hull_meV_per_atom": 1, "magnetic_order": "none"}, "notes_on_the_results": {"notes": ["The optical frequencies at Γ are without the shift of the longitudinal modes, which takes none above the highest.", "The zone's boundary is listed only where a wave doubles the cell. The softest mode there has 40% of its kinetic energy on Bi, 40% on Te and 20% on Pb, and moves the atoms mostly perpendicular to c.", "The spectrum has no gap wider than 6 cm⁻¹.", "The displacements are rough, since they rest on long waves that slide layers, chains or molecules past one another."]}, "run_times": {"this_property": ["r²SCAN+rVV10 single point, 48 runs: from 9 s (12 atoms, 200 k-points) to 98 s (24 atoms, 100 k-points) on 16 vCPUs (AMD EPYC), summing to 52 min.", "r²SCAN DFPT permittivity and Born charges with their ground state (12 atoms, 144 k-points, 288-point k-mesh for the density and further k-points of its own for the field's response): 2.4 min on 16 vCPUs (AMD EPYC).", "phonopy, phonon spectrum and thermal properties from given force constants (12 atoms): 3 s on 4 vCPUs (AMD EPYC).", "phonopy, phonon density of states from given force constants (12 atoms): 3 s on 4 vCPUs (AMD EPYC).", "phonopy, phonon dispersion from given force constants (12 atoms): 2 s on 4 vCPUs (AMD EPYC).", "Together these used 15 vCPU-hours."]}}